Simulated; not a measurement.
{"material": "amorphous SiO₂/largely crystalline HfO₂ with an oxide layer of 75% Po and 25% Ta", "family": "dipole layers between amorphous silica and largely crystalline hafnia", "design": {"dopant": "Po", "codopant": "Ta", "share": 25}, "added_cations_1e14_per_cm2": {"Po": 5.44, "Ta": 1.81}, "method": "Learned potentials made this structure. NEP89 quenched the two films, and PET-MAD relaxed them, and then, with every mass set to 25 u, melted the middle of the stack at 5000 K, held it at 3200 K for 4.5 ps, cooled it to 1400 K in 9 ps and then to 100 K, and relaxed it. r²SCAN at 500 eV (PAW, Γ point, dipole correction) then relaxed it for up to 12 steps, towards 0.12 eV/Å. Atoms tagged 0 stayed where the potentials put them, and those tagged 2 moved as one body. The undoped stacks' and crystalline oxides' values were calculated beforehand in the DFT code, with the same PAW files. A threshold shift is the vacuum step of a blank, which is the same stack with a layer of HfO₂, less this stack's.", "check_against_measurements": "This method missed its check: for six elements, differences between mean shifts were 0.32 V off, where 0.25 was allowed and predicting no change gives 0.44. That supports a large change's direction, and not its size. The other quantities are unchecked. No measured shift was compared for Po.", "limits": "There is no silicon channel, gate metal or fixed charge, and the layer was put at the interface by hand. The potentials have no explicit long-range electrostatics. PET-MAD's energies favour large dipoles more than r²SCAN's do, so it probably exaggerates differences between layers. The slab's free faces can set its gap. The melt's height is fixed by an assumed volume for each oxide, which the added thickness mostly repeats.", "note": "This is one small glass. Its step scatters from glass to glass by 0.6 to 1.2 V, depending on the layer, so only the mean of many is a prediction. A state's shares are as the DFT code divides it among the atoms, and another division would give other shares.", "zero_of_the_shifts": "The blank only adds HfO₂ to HfO₂, which should shift nothing, yet its vacuum step lies 0.26 ± 0.05 V from that of the stack with no layer, for an unknown cause. So the zero of these shifts is unsure by about that much, and those from the blank were mostly more negative than the measured ones.", "threshold_shift_of_all_cells_V": {"mean": -0.857, "standard_error": 0.063, "cells": 126, "mean_from_the_stack_with_no_layer": -0.587}, "r2SCAN": {"vacuum_step_hafnia_less_silica_eV": -1.125, "slab_gap_eV": 3.306, "highest_filled_state_shares": {"O": 0.94, "Si": 0.0, "Hf": 0.05, "Po": 0.0, "Ta": 0.01}, "lowest_empty_state_shares": {"O": 0.44, "Si": 0.0, "Hf": 0.05, "Po": 0.36, "Ta": 0.14}, "threshold_shift_V": 0.351, "largest_force_left_eV_per_angstrom": 0.313, "dopants": {"Po": {"effective_coordination_number": 3.78, "oxygen_bond_angstrom": 2.088, "share_of_its_oxygens_on_Si": 0.29, "share_of_its_oxygens_on_Hf": 0.52}, "Ta": {"effective_coordination_number": 5.2, "oxygen_bond_angstrom": 1.95, "share_of_its_oxygens_on_Si": 0.18, "share_of_its_oxygens_on_Hf": 0.64}}, "Si_O_Si_bridges": 42, "oxygens_on_one_Si": 12, "O_O_bonds": 0}, "structure_from_the_learned_potentials": {"cell_angstrom": [10.5, 10.5, 30.0], "elements": "O O O O O O Si O O O O Si O Si O O O O O O Si Si O O O Si O O Si Si O O Si O O O Si Si O O O Si O Si O Si O O O O O Si Si Si O O Si Si O Si O Si O Si O O O Si O O O Si O O O Hf O O O Hf Hf Hf O O O Hf Hf O O O O O O O O O O O Hf O O Hf O Hf O Hf O O Hf Hf O O Hf O O Hf Hf Hf O O O O O Hf Hf Hf O O O O O O Hf O O O Hf Hf O O Hf Hf O O Po Po O O O Ta O O Po O O O O O O O O O Po Ta O Po O O Po", "tags": "1000110101101101010001000110101111010011010010111001100011011011001000101211222212112122121222211111122121122121211221122221211112122112111222121111111111111111111111111", "positions_angstrom": [[9.777, 7.838, 11.844], [0.661, 9.747, 8.355], [6.392, 0.08, 6.09], [7.056, 6.276, 7.98], [7.159, 0.472, 10.723], [6.606, 4.462, 9.884], [3.548, 4.322, 8.601], [4.82, 8.174, 12.999], [1.014, 5.761, 5.732], [1.407, 9.13, 10.735], [5.616, 6.394, 14.659], [2.032, 4.522, 6.031], [1.621, 7.58, 12.876], [6.542, 9.58, 10.1], [0.21, 8.219, 6.237], [8.952, 2.219, 9.688], [8.786, 9.761, 7.079], [3.502, 5.115, 10.025], [6.623, 9.384, 8.504], [3.448, 2.837, 9.249], [7.683, 5.137, 8.91], [4.756, 9.643, 12.346], [4.848, 4.446, 7.632], [6.923, 8.059, 6.154], [3.56, 4.6, 5.379], [10.445, 5.602, 9.565], [4.984, 3.661, 11.714], [0.083, 6.417, 8.143], [1.509, 10.324, 9.618], [8.781, 2.547, 8.104], [7.449, 8.377, 10.713], [2.437, 3.112, 11.706], [0.829, 7.774, 11.454], [0.713, 0.041, 14.046], [0.452, 0.403, 5.976], [10.217, 2.673, 12.001], [10.4, 6.648, 6.533], [6.131, 1.59, 6.657], [0.368, 4.017, 9.758], [7.469, 7.54, 13.216], [1.228, 3.154, 5.582], [10.409, 2.554, 10.375], [7.602, 1.926, 7.216], [0.953, 1.858, 6.543], [0.929, 6.447, 10.541], [5.069, 4.354, 6.025], [8.856, 5.737, 9.904], [7.902, 1.752, 13.173], [7.587, 4.194, 12.374], [2.431, 1.623, 7.152], [10.278, 2.245, 7.597], [6.035, 10.496, 16.812], [7.364, 0.521, 12.362], [3.51, 1.493, 8.344], [5.62, 2.829, 5.705], [5.017, 1.381, 7.81], [5.921, 6.979, 13.225], [6.31, 4.573, 11.488], [8.871, 6.285, 6.047], [3.51, 4.344, 11.513], [0.866, 1.243, 10.117], [7.275, 6.494, 6.388], [5.853, 6.071, 11.884], [8.294, 8.34, 12.094], [2.263, 4.556, 7.643], [8.531, 4.134, 7.972], [5.92, 0.076, 12.97], [10.399, 9.663, 6.909], [6.222, 5.468, 5.633], [3.064, 0.186, 9.154], [8.458, 9.847, 12.687], [7.186, 9.444, 6.969], [7.139, 5.548, 16.782], [4.028, 10.221, 24.609], [4.374, 9.097, 20.486], [9.018, 7.885, 20.416], [9.265, 2.575, 22.607], [7.525, 7.781, 24.563], [7.531, 10.224, 24.612], [5.776, 3.822, 24.191], [5.816, 0.244, 20.264], [7.527, 1.164, 23.086], [0.564, 1.281, 20.857], [7.126, 9.132, 20.575], [4.026, 2.528, 24.558], [5.86, 7.231, 16.541], [4.031, 6.409, 23.086], [9.278, 0.045, 22.798], [2.99, 0.022, 16.042], [4.025, 4.972, 24.617], [1.846, 9.313, 19.364], [2.271, 2.568, 22.606], [0.531, 4.968, 24.621], [9.273, 7.822, 22.606], [5.78, 0.046, 22.794], [2.124, 1.603, 18.523], [4.118, 6.55, 20.978], [7.509, 6.545, 20.988], [0.448, 5.531, 19.17], [3.211, 5.4, 12.678], [9.549, 2.624, 15.283], [5.78, 9.074, 24.184], [5.774, 2.572, 22.603], [9.131, 6.206, 16.34], [7.526, 4.973, 24.621], [9.243, 2.476, 20.397], [3.325, 10.289, 12.828], [0.521, 2.526, 24.562], [9.275, 3.823, 24.196], [5.83, 7.604, 20.37], [5.779, 5.293, 22.802], [3.944, 1.284, 20.984], [7.528, 6.412, 23.091], [5.032, 9.498, 10.736], [2.284, 6.481, 19.064], [2.282, 9.071, 24.184], [0.532, 6.406, 23.089], [2.628, 7.96, 20.503], [3.378, 3.981, 19.885], [2.287, 7.818, 22.599], [7.52, 2.53, 24.564], [4.035, 7.779, 24.557], [9.279, 5.296, 22.809], [2.33, 2.405, 20.452], [4.028, 1.16, 23.084], [3.28, 1.773, 16.866], [0.44, 6.839, 20.896], [8.181, 8.019, 16.229], [10.441, 10.066, 16.974], [0.536, 7.777, 24.556], [7.578, 1.3, 20.977], [2.279, 5.29, 22.799], [9.279, 9.075, 24.189], [6.07, 7.534, 18.467], [4.027, 6.424, 16.97], [0.529, 10.218, 24.615], [0.173, 2.956, 16.916], [0.447, 0.06, 18.883], [5.459, 4.921, 18.719], [2.276, 0.042, 22.795], [0.527, 1.158, 23.088], [2.277, 3.822, 24.192], [9.842, 1.926, 18.466], [5.78, 7.821, 22.599], [1.299, 2.506, 13.324], [5.901, 3.814, 20.443], [7.911, 3.872, 19.941], [1.828, 2.522, 15.764], [5.816, 10.314, 18.391], [8.165, 3.486, 14.07], [4.243, 3.678, 16.897], [5.714, 2.204, 19.274], [2.0, 6.041, 14.296], [7.624, 0.388, 16.524], [6.592, 3.397, 15.009], [9.83, 4.653, 17.478], [5.258, 1.384, 16.441], [0.82, 4.437, 13.902], [0.377, 6.802, 15.479], [8.769, 5.15, 14.704], [5.616, 9.164, 16.016], [0.38, 3.854, 20.266], [6.363, 3.585, 17.09], [3.467, 5.126, 18.206], [1.768, 4.372, 17.723], [2.305, 9.477, 14.466], [9.491, 6.865, 18.699], [9.574, 9.655, 19.844], [9.037, 9.788, 15.57]]}, "structure_after_r2SCAN": {"cell_angstrom": [10.5, 10.5, 30.0], "elements": "O O O O O O Si O O O O Si O Si O O O O O O Si Si O O O Si O O Si Si O O Si O O O Si Si O O O Si O Si O Si O O O O O Si Si Si O O Si Si O Si O Si O Si O O O Si O O O Si O O O Hf O O O Hf Hf Hf O O O Hf Hf O O O O O O O O O O O Hf O O Hf O Hf O Hf O O Hf Hf O O Hf O O Hf Hf Hf O O O O O Hf Hf Hf O O O O O O Hf O O O Hf Hf O O Hf Hf O O Po Po O O O Ta O O Po O O O O O O O O O Po Ta O Po O O Po", "tags": "1000110101101101010001000110101111010011010010111001100011011011001000101211222212112122121222211111122121122121211221122221211112122112111222121111111111111111111111111", "positions_angstrom": [[9.84, 7.899, 11.951], [0.661, 9.747, 8.355], [6.392, 0.08, 6.09], [7.056, 6.276, 7.98], [7.248, 0.484, 10.665], [6.579, 4.407, 9.795], [3.548, 4.322, 8.601], [4.888, 8.274, 12.902], [1.014, 5.761, 5.732], [1.39, 9.198, 10.745], [5.536, 6.348, 14.434], [2.032, 4.522, 6.031], [1.76, 7.652, 12.834], [6.59, 9.602, 10.081], [0.21, 8.219, 6.237], [8.965, 2.267, 9.705], [8.786, 9.761, 7.079], [3.545, 5.158, 9.979], [6.623, 9.384, 8.504], [3.448, 2.837, 9.249], [7.683, 5.137, 8.91], [4.783, 9.763, 12.291], [4.848, 4.446, 7.632], [6.923, 8.059, 6.154], [3.56, 4.6, 5.379], [10.436, 5.645, 9.574], [5.021, 3.698, 11.711], [0.083, 6.417, 8.143], [1.491, 10.374, 9.62], [8.781, 2.547, 8.104], [7.512, 8.402, 10.683], [2.463, 3.249, 11.724], [0.878, 7.828, 11.475], [0.85, 0.082, 13.997], [0.452, 0.403, 5.976], [10.226, 2.928, 12.04], [10.4, 6.648, 6.533], [6.131, 1.59, 6.657], [0.379, 4.07, 9.742], [7.473, 7.474, 13.138], [1.228, 3.154, 5.582], [10.404, 2.641, 10.409], [7.602, 1.926, 7.216], [0.953, 1.858, 6.543], [0.904, 6.501, 10.556], [5.069, 4.354, 6.025], [8.839, 5.757, 9.911], [8.082, 1.77, 13.041], [7.667, 4.277, 12.172], [2.431, 1.623, 7.152], [10.278, 2.245, 7.597], [6.232, 10.657, 16.435], [7.398, 0.575, 12.299], [3.51, 1.493, 8.344], [5.62, 2.829, 5.705], [5.017, 1.381, 7.81], [5.902, 6.997, 13.035], [6.314, 4.602, 11.379], [8.871, 6.285, 6.047], [3.554, 4.404, 11.464], [0.853, 1.297, 10.184], [7.275, 6.494, 6.388], [5.884, 6.13, 11.676], [8.321, 8.331, 12.08], [2.263, 4.556, 7.643], [8.531, 4.134, 7.972], [5.913, 0.263, 12.877], [10.399, 9.663, 6.909], [6.222, 5.468, 5.633], [3.064, 0.186, 9.154], [8.386, 9.828, 12.714], [7.186, 9.444, 6.969], [7.42, 5.716, 16.393], [4.224, 10.368, 24.154], [4.586, 9.24, 20.104], [9.237, 7.998, 19.966], [9.46, 2.722, 22.153], [7.72, 7.928, 24.109], [7.726, 10.371, 24.157], [5.972, 3.969, 23.737], [5.948, 0.397, 19.801], [7.723, 1.311, 22.632], [0.757, 1.429, 20.43], [7.296, 9.326, 20.049], [4.222, 2.675, 24.104], [6.202, 7.42, 16.131], [4.226, 6.556, 22.631], [9.473, 0.192, 22.343], [3.271, 0.092, 15.889], [4.221, 5.119, 24.162], [2.142, 9.514, 18.938], [2.466, 2.715, 22.152], [0.727, 5.115, 24.166], [9.468, 7.969, 22.151], [5.975, 0.192, 22.34], [2.254, 1.865, 18.1], [4.328, 6.696, 20.507], [7.706, 6.693, 20.529], [0.707, 5.682, 18.748], [3.376, 5.588, 12.53], [10.105, 2.667, 14.884], [5.976, 9.221, 23.729], [5.969, 2.719, 22.149], [9.458, 6.335, 15.997], [7.722, 5.12, 24.166], [9.433, 2.602, 19.952], [3.35, 10.35, 12.81], [0.717, 2.673, 24.107], [9.47, 3.97, 23.741], [6.047, 7.745, 19.916], [5.975, 5.44, 22.347], [4.137, 1.452, 20.524], [7.723, 6.559, 22.637], [5.076, 9.581, 10.692], [2.505, 6.658, 18.66], [2.477, 9.218, 23.729], [0.727, 6.553, 22.634], [2.857, 8.136, 20.08], [3.648, 4.14, 19.521], [2.482, 7.964, 22.145], [7.716, 2.677, 24.109], [4.23, 7.926, 24.102], [9.475, 5.443, 22.354], [2.506, 2.619, 20.044], [4.223, 1.306, 22.629], [3.719, 1.848, 16.614], [0.617, 6.961, 20.448], [8.461, 8.132, 15.801], [10.69, 10.053, 16.667], [0.732, 7.924, 24.101], [7.747, 1.49, 20.505], [2.475, 5.437, 22.344], [9.474, 9.222, 23.734], [6.375, 7.788, 18.012], [4.311, 6.681, 16.69], [0.725, 10.364, 24.16], [0.644, 3.089, 16.661], [0.683, 0.196, 18.522], [5.734, 5.191, 18.437], [2.471, 0.189, 22.34], [0.722, 1.305, 22.634], [2.473, 3.969, 23.737], [10.066, 2.037, 18.046], [5.976, 7.968, 22.145], [1.399, 2.525, 13.371], [6.145, 3.925, 20.04], [8.128, 4.001, 19.43], [2.294, 2.552, 15.466], [5.556, 10.524, 17.91], [8.601, 3.584, 13.665], [4.581, 3.876, 16.58], [5.892, 2.388, 18.786], [2.381, 6.138, 14.233], [7.868, 0.429, 16.553], [7.143, 3.48, 14.785], [10.118, 4.723, 17.098], [5.607, 1.572, 15.9], [1.269, 4.498, 14.071], [0.729, 6.993, 15.336], [9.184, 5.232, 14.339], [5.964, 9.338, 15.549], [0.648, 3.979, 19.804], [6.701, 3.788, 16.75], [3.795, 5.342, 17.869], [2.084, 4.572, 17.303], [2.407, 9.497, 14.449], [9.738, 6.994, 18.231], [9.841, 9.764, 19.498], [9.213, 9.99, 15.338]]}, "run_times": ["melt and quench of 2 cells with the learned potential PET-MAD, 64 runs (169 atoms): 2,143 to 4,948 s each on 4 vCPUs (AMD EPYC, Intel Xeon).", "r²SCAN relaxation, 128 runs (169 atoms): 543 to 2,041 s each on 16 vCPUs (AMD EPYC, Intel Xeon).", "HSE06 single point, 4 runs (169 atoms): 779 to 1,603 s each on 16 vCPUs (AMD EPYC)."]}